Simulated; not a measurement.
{"formula": "VFeB4", "space_group": "P6/mmm", "property": "orbital make-up of the electronic states", "method": {"name": "r²SCAN, with Löwdin's projections of the states", "program": "our DFT code", "known_error": "In our tests on 61 crystals, our DFT code and VASP agreed within 0.05 eV on a centre and 1 point on a share nine times in ten, but another choice of orbitals often changes a share by 10 to 60% of itself, and typically moves a centre by 0.1 eV, or by 0.3 for an early metal's d and 0.7 for a metal's p."}, "notes": ["Our DFT code projects the states on free atoms' orbitals, made orthogonal by Löwdin's method, and our own script averages over energy, so counts and shares are approximate.", "A shell's centre is the mean energy of the middle 80% of its filled states, over all its element's atoms, and its marks are the means around their 10% and 90% points. Its count includes its share of the bonds, so a formally empty shell has one too.", "Energies are from the Fermi level, and states are counted down to −12 eV, or −17 for V 3d and B 2p. A shell may have gaps between its marks, so its centre is a mean and needn't be a level. Weight in a distant band can pull a mark far out, and the centre too.", "Densities of states are of both spins, and are converged to about 5%, except beside narrow peaks and in dips. Those at the Fermi level are averaged over about 0.1 eV, so beside a steep edge they take in its tail.", "The rest of the states lies in shells that aren't named, such as most elements' outer s, or in no orbital, as between the atoms. Most metals' empty p shells aren't projected on, so their neighbours' counts and shares take in part of that weight.", "The remaining notes are on the crystal's structure and ground state.", "r²SCAN puts the magnetic metals Cr, Fe and Co too low in energy beside many of their compounds, so one that has been made can seem unstable, most of all where that element is among its competing phases.", "r²SCAN can give a metal moments that are too large, or that the real one lacks, and can choose the wrong order."], "caution": "The crystal's structure or ground state is in some doubt; see the notes after the results.", "structure": {"cell": {"a": 2.987, "c": 5.953}, "sites": [["V", "1a", 0, 0, 0], ["Fe", "1b", 0, 0, 0.5], ["B", "4h", "1/3", "2/3", 0.2519]], "relaxed_in": "r²SCAN", "starting_structure": "a calculated one from the Open Quantum Materials Database"}, "values": {"filled_shells": {"V 3d": {"electrons_per_atom": 3.9, "centre_eV": -3.46, "lower_mark_eV": -8.1, "upper_mark_eV": -0.6}, "Fe 3d": {"electrons_per_atom": 6.7, "centre_eV": -3.09, "lower_mark_eV": -6.3, "upper_mark_eV": -0.6}, "B 2p": {"electrons_per_atom": 2.6, "centre_eV": -6.29, "lower_mark_eV": -11.3, "upper_mark_eV": -2.6}}, "states_at_the_fermi_level_per_eV_per_atom": 0.15, "mean_states_per_eV_per_atom_in_ranges_from_the_fermi_level": {"−1.5 to 0 eV": 0.38, "−0.3 to 0 eV": 0.32, "0 to 0.3 eV": 0.16, "0 to 1.5 eV": 0.65}, "shares_at_the_fermi_level_percent": {"V 3d": 40, "Fe 3d": 38, "B 2p": 19, "the rest": 3}, "states_at_the_fermi_level_per_eV_per_atom_of_its_element": {"V 3d": 0.35, "Fe 3d": 0.34, "B 2p": 0.043}}, "ground_state": {"method": "r²SCAN", "program": "our DFT code", "energy_above_hull_meV_per_atom": 96, "magnetic_order": "antiferromagnetic"}, "notes_on_the_results": {"notes": ["Within 1.5 eV of the Fermi level the density of states, per eV and atom and averaged over about 0.1 eV, is highest (1.14) at +1.20 eV. Within 1.5 eV of the Fermi level it is lowest (0.12) at +0.10 eV.", "The remaining notes are on the crystal's structure and ground state.", "A non-collinear magnetic order, of which none was calculated, is likely to be lower.", "In its magnetic order, a distortion strains the crystal by up to 0.6% and shifts atoms by up to 0.07 Å, which is averaged out in the structure that is given."]}, "run_times": {"this_property": ["Our DFT code, r²SCAN single point with density of states (24 atoms, 7×7×7 k-mesh, 1,872-point k-mesh for the density of states, spin-polarised): 67 s on 16 vCPUs (AMD EPYC)."]}}